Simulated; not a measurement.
{"formula": "Cr5B3", "space_group": "I4/mcm", "property": "relaxed structure and ground state", "method": {"name": "r²SCAN", "program": "VASP 6.6.1", "in_general": "The crystal is relaxed with density functional theory in VASP, a plane-wave PAW code, using r²SCAN, a meta-GGA functional, with spin. DFT starts from a learned potential's guess (PET-MAD or PET-OMat) where that lies near the starting structure, and from the starting structure too where the guess goes far. A few collinear magnetic orders are tried wherever a moment survives, and the relaxation keeps the starting symmetry unless such an order lowers it. All this is at 0 K, for perfectly ordered crystals, without zero-point energy, spin–orbit coupling, a Hubbard U or long-range dispersion forces. VASP gives the energies, forces and stresses, and our own optimiser moves the atoms and the cell, with the stress corrected for the finite cutoff.", "caveats": ["r²SCAN puts the magnetic metals Cr, Fe and Co too low in energy beside many of their compounds, so one that has been made can seem unstable, most of all where that element is among its competing phases. In our tests, the formation energies of CoSb, Co₂P, Zr₂Co, HfCo₂, FeGe, FeSi and Cr₃Si lay about 0.1 to 0.2 eV per atom above measured ones, but those of Pt's alloys with Cr or Fe (CrPt₃, FePt, FePt₃ and Fe₃Pt) lay about as far below."]}, "notes": ["r²SCAN puts the magnetic metals Cr, Fe and Co too low in energy beside many of their compounds, so one that has been made can seem unstable, most of all where that element is among its competing phases. In our tests, the formation energies of CoSb, Co₂P, Zr₂Co, HfCo₂, FeGe, FeSi and Cr₃Si lay about 0.1 to 0.2 eV per atom above measured ones, but those of Pt's alloys with Cr or Fe (CrPt₃, FePt, FePt₃ and Fe₃Pt) lay about as far below."], "structure": {"cell": {"a": 5.41, "c": 9.868}, "sites": [["Cr", "4c", 0, 0, 0], ["Cr", "16l", 0.1716, 0.6716, 0.1458], ["B", "4a", 0, 0, 0.25], ["B", "8h", 0.382, 0.882, 0]], "relaxed_in": "r²SCAN", "starting_structure": "a calculated one from the Materials Project", "before_relaxation": {"space_group": "I4/mcm", "cell": {"a": 5.41, "c": 9.864}, "sites": [["Cr", "4c", 0, 0, 0], ["Cr", "16l", 0.1711, 0.6711, 0.146], ["B", "4a", 0, 0, 0.25], ["B", "8h", 0.3819, 0.8819, 0]]}}, "values": {"volume_Å3_per_atom": 9.03, "density_g_per_cm3": 6.72, "formation_energy_eV_per_atom": -0.283, "cohesive_energy_eV_per_atom": 4.76, "band_gap_eV": 0.0, "magnetic_order": "none"}, "notes_on_the_results": {"notes": ["Relaxed Cr₅B₃: space group I4/mcm, 16 atoms in the primitive cell, 9.03 Å³ per atom, 6.72 g/cm³", "Neighbours: Cr1 has 6 B (4 at 2.16 and 2 at 2.47 Å) and 8 Cr at 2.47 Å [CrB₆ octahedron, uneven bonds]. Cr2 has 5 B (2 at 2.15, 1 at 2.16 and 2 at 2.25 Å) and 11 Cr at 2.38 to 2.88 Å. B1 has 10 Cr (8 at 2.25 and 2 at 2.47 Å). B2 has 1 B at 1.81 Å and 8 Cr (4 at 2.15 and 4 at 2.16 Å).", "Formation energy: −0.283 eV per atom, from antiferromagnetic bcc Cr (space group Im-3m) and α-rhombohedral B (space group R-3m).", "Cohesive energy: 4.76 eV per atom, from free atoms. The elements' own are Cr 3.47, B 6.16.", "Magnetism: no moments.", "No state is clearly lower than this one, of those found from 18 collinear starts.", "Band gap (r²SCAN): none, so it is a metal. The density of states at the Fermi level, averaged over about 0.1 eV, is 0.69 per eV per atom."]}, "run_times": {"this_calculation": ["The learned potential PET-OMat, first guess at the structure, which DFT may not use (16 atoms): 9 s on 4 vCPUs (AMD EPYC).", "VASP, r²SCAN single point, 18 runs (16 atoms, light settings): from 3.6 min (200 k-points) to 3.0 h (200 k-points, spin-polarised) on 4 vCPUs, summing to 10 h.", "VASP, r²SCAN single point, 33 runs: from 5.2 min (16 atoms, 392 k-points) to 1.8 h (32 atoms, 100 k-points, spin-polarised, light settings) on 16 vCPUs, summing to 15 h.", "The learned potential PET-OMat, finite-difference Hessian to precondition DFT's relaxation, 7 runs (16 atoms): 7 to 12 s each on 4 vCPUs, summing to 70 s.", "VASP, r²SCAN relaxation, 4 runs (16 atoms): from 3.4 min (147 k-points, 2 steps) to 48 min (147 k-points, spin-polarised, 6 steps) on 16 vCPUs, summing to 1.7 h.", "VASP, r²SCAN relaxation, 3 runs (16 atoms, 392 k-points, spin-polarised): from 28 min (2 steps) to 93 min (8 steps) on 32 vCPUs, summing to 3.2 h.", "VASP, r²SCAN single point with band energies (16 atoms, 300 k-points, bands at 90 k-points): 8.2 min on 16 vCPUs (AMD EPYC).", "Together these used 417 vCPU-hours."]}}